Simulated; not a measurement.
{"formula": "Ta3Ru", "space_group": "P4/mmm", "property": "Bader charges", "method": {"name": "r²SCAN, with Bader's analysis of the density", "program": "our DFT code", "known_error": "In our tests on over 100 crystals, our DFT code's and VASP's mean charges of an element differed by 0.01 e in the median, and by about 0.3 e at most, in perchlorates, where our DFT code's match a calculation with all the electrons."}, "notes": ["Sites are numbered by element in the order of the structure's list, and are given only where an element's atoms differ by 0.05 e or more.", "A Bader charge is not an oxidation state: in a salt it's usually smaller, and in an alloy it also counts how the atoms share the space.", "Our own script averages the atoms' charges, and gives any maximum of the density on a bond between two like atoms of a non-metal or metalloid to those atoms.", "Electrons between the atoms, as in an electride, count as an atom's unless the density has a maximum there.", "The values leave out spin–orbit coupling."], "values": {"mean_charges_e": {"Ta": 0.42, "Ru": -1.25}, "charges_of_unlike_sites_e": {"Ta1": 0.09, "Ta2": 0.58}, "mean_basin_volumes_Å3": {"Ta": 16.1, "Ru": 19.0}}, "structure": {"cell": {"a": 3.201, "c": 6.559}, "sites": [["Ta", "1a", 0, 0, 0], ["Ta", "2h", 0.5, 0.5, 0.2575], ["Ru", "1b", 0, 0, 0.5]], "relaxed_in": "r²SCAN", "starting_structure": "a calculated one from the Alexandria database"}, "ground_state": {"method": "r²SCAN", "program": "our DFT code", "energy_above_hull_meV_per_atom": 0, "magnetic_order": "none"}, "run_times": {"this_property": ["Our DFT code, r²SCAN single point with Bader charges (4 atoms, 3,150 k-points): 22 s on 4 vCPUs (AMD EPYC)."]}}